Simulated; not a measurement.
{"formula": "Ni9IrZn2", "space_group": "P4/mmm", "property": "magnetic ground state among collinear orders", "method": {"name": "r²SCAN", "program": "dft", "known_error": "On metals of V to Ni other than oxides and halides in our tests, it told rightly whether a magnet has a net moment or is an antiferromagnet in 82 of 96, made strong magnets' net moments 14% too large on average, and gave moments to 13 of 22 that have no magnetic order. Its competing phases and elements may have used any of our builds. Put on one zero, their energies agreed within 0.13 meV per atom in nine of ten, but about one magnetic run in fifty ended in another state."}, "notes": ["The moments are spins alone, and a site's is that within a sphere whose radius is about 0.4 of its atom's shortest bond.", "A label such as Ni1 counts that element's sites, in the structure's order.", "The values with spin–orbit coupling rest on a further run, with no atom moved and the spins started along c. All the others leave it out.", "Moments that are too large can reverse the polarisation's sign, as they do in iron.", "In our tests r²SCAN made most magnetic metals' net moments too large, a few by over half. A weak moment can be several times too large, and even a large one may not be real.", "The magnetic orders were compared without spin–orbit coupling, which is strong on Ir, and can change which is lowest."], "caution": "Some of these results are doubtful; see the notes after them.", "values": {"magnetic_order": "ferromagnetic", "kind_of_order_is_decided_in_this_method": false, "net_moment_μB_per_formula_unit": 5.55, "magnetisation_T": 0.48, "site_moments_μB": {"Ni1": 0.72, "Ni2": 0.45, "Ni3": 0.52, "Ni4": 0.68, "Ir": 0.77, "Zn": -0.04}, "spin_polarisation_at_fermi_level_percent": -42, "with_spin_orbit": {"sizes_of_spin_moments_μB": {"Ni": {"from": 0.44, "to": 0.64}, "Ir": 0.68}, "net_spin_moment_μB_per_formula_unit": 5.13}, "without_it_on_the_same_k_points": {"sizes_of_spin_moments_μB": {"Ni": {"from": 0.44, "to": 0.66}, "Ir": 0.73}, "net_spin_moment_μB_per_formula_unit": 5.3}, "list_of_orders": [{"order": "parallel spins", "energy_meV_per_magnetic_atom": 0}, {"order": "spins opposed in none of the Ni3–Ni4 pairs at 2.50 Å, all of the Ni3–Ni3 pairs at 3.50 Å and none of the Ni1–Ni1 pairs at 3.57 Å (0.7 μB on only 7/9 of the Ni)", "energy_meV_per_magnetic_atom": 4.0}, {"order": "spins opposed in none of the Ni2–Ni3 pairs at 2.50 Å, all of the Ni3–Ni4 pairs at 2.50 Å, none of the Ni3–Ni3 pairs at 3.50 Å and none of the Ni1–Ni1 pairs at 3.57 Å", "energy_meV_per_magnetic_atom": 22}]}, "structure": {"cell": {"a": 3.567, "c": 10.571}, "sites": [["Ni", "1a", 0, 0, 0], ["Ni", "2e", 0, 0.5, 0.5], ["Ni", "2g", 0, 0, 0.3347], ["Ni", "4i", 0, 0.5, 0.1691], ["Ir", "1c", 0.5, 0.5, 0], ["Zn", "2h", 0.5, 0.5, 0.3371]], "relaxed_in": "r²SCAN", "starting_structure": "a calculated one from the Alexandria database"}, "ground_state": {"method": "r²SCAN", "program": "dft", "energy_above_hull_meV_per_atom": 12}, "notes_on_the_results": {"notes": ["By their coarse meshes of k-points, the list's energies can be several meV off.", "The polarisation is averaged over about 0.1 eV, and is negative since it favours the minority spin.", "The magnetic order is undecided, since the lowest states are too close to rank with confidence. One of them has opposed spins and no net moment, and the values are for another.", "This is the lowest state found from 28 collinear starts. The list's distances and energies, per Ni or Ir atom, are from rougher runs with fewer k-points, on the structure relaxed from parallel spins. With the two compared states relaxed and with the full k-points, the best other state lies 3.7 meV per Ni or Ir atom higher. The list leaves out further states, from +40 up."]}}